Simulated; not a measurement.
{"formula": "RhPdZn2", "space_group": "P4/mmm", "property": "relaxed structure and formation energy", "method": {"name": "r²SCAN", "program": "dft", "known_error": "On alloys and other crystals with few anions or none in our tests, it missed measured formation enthalpies by 0.05 eV per atom and volumes by 1.5% on average. Its competing phases and elements may have used one too. Put on one zero, their energies agreed within 0.13 meV per atom in nine of ten, but about one magnetic run in fifty ended in another state."}, "notes": ["A learned potential took the relaxation's first steps, and DFT finished it. No distortion of lower symmetry was looked for, except any that an order of spins or orbitals brings, so the crystal may be unstable against one.", "The hull is built from a list of measured and predicted phases of these elements, in the same method. Most of those were relaxed by a learned potential and then loosely by DFT, which in a few left the potential's cell as it was.", "In our tests the cohesive energies of 22 transition metals missed by 0.4 eV per atom on average, and a compound carries its elements' errors in proportion.", "The states at the Fermi level are averaged over about 0.1 eV."], "values": {"formation_energy_eV_per_atom": -0.563, "energy_above_hull_meV_per_atom": 0, "cohesive_energy_eV_per_atom": 3.68, "band_gap_eV": 0.0, "states_at_fermi_level_per_eV_per_atom": 0.22, "unenhanced_sommerfeld_coefficient_mJ_per_K2_per_mol_of_atoms": 0.52, "density_g_per_cm3": 10.43, "volume_Å3_per_atom": 13.54, "magnetic_order": "none", "dimensions_of_bonding": 3, "is_polar": false, "nearest_neighbours_Å": {"Pd–Zn": 2.6, "Rh–Zn": 2.6}, "neighbours": {"Rh": "8 Zn at 2.60 Å, 4 Pd at 2.99 Å and 2 Rh at 3.03 Å", "Pd": "8 Zn at 2.60 Å, 4 Rh at 2.99 Å and 2 Pd at 3.03 Å", "Zn": "4 Rh at 2.60 Å, 4 Pd at 2.60 Å and 6 Zn (4 at 2.99 and 2 at 3.03 Å)"}, "lowest_mixture_of_other_formulas": [{"formula": "RhPd2Zn3", "space_group": "P4/mmm", "share_of_atoms": 0.5, "formation_energy_eV_per_atom": -0.578, "structure_is_from": "Alexandria"}, {"formula": "Rh2PdZn3", "space_group": "Cmmm", "share_of_atoms": 0.5, "formation_energy_eV_per_atom": -0.52, "structure_is_from": "Alexandria"}], "energy_above_that_mixture_meV_per_atom": -14}, "structure": {"cell": {"a": 4.225, "c": 3.034}, "sites": [["Rh", "1a", 0, 0, 0], ["Pd", "1c", 0.5, 0.5, 0], ["Zn", "2e", 0, 0.5, 0.5]], "relaxed_in": "r²SCAN", "before_relaxation": {"source": "a calculated one from the Open Quantum Materials Database", "space_group": "P4/mmm", "cell": {"a": 4.266, "c": 3.08}, "sites": [["Rh", "1a", 0, 0, 0], ["Pd", "1c", 0.5, 0.5, 0], ["Zn", "2e", 0, 0.5, 0.5]]}}, "notes_on_the_results": {"notes": ["The formation energy is relative to fcc Rh, fcc Pd (ferromagnetic in r²SCAN, unlike the real metal; the moments lower it by about 10 meV per atom) and hcp Zn.", "Another structure of this formula, one from the Materials Project in space group Fm-3m, lies 7 meV per atom above the crystal.", "The relaxed crystal is itself among the listed phases, one from OQMD.", "No lower state came from starting with parallel spins."]}, "run_times": {"relaxation_and_ground_state": ["The learned potential PET-MAD, first guess at the structure, which DFT may not use (4 atoms): 10 s on 4 vCPUs (AMD EPYC).", "r²SCAN single point, 4 runs (4 atoms): from 7 s (588 k-points, light settings) to 10 s (160 k-points, spin-polarised) on 4 vCPUs (AMD EPYC), summing to 35 s.", "r²SCAN relaxation (4 atoms, 686 k-points, 6 steps): 11 s on 4 vCPUs (AMD EPYC).", "r²SCAN relaxation (4 atoms, 3,630 k-points, 5 steps): 6 s on 16 vCPUs (AMD EPYC).", "r²SCAN single point with band energies (4 atoms, 784 k-points, bands at 354 k-points): 13 s on 4 vCPUs (AMD EPYC).", "Together these used 6.2 vCPU-minutes."]}}